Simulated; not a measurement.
{"step": "Co(EtCp)2* → Co(EtCp)* + (EtCp)*", "abbreviations": {"EtCp": "ethylcyclopentadienyl, C7H9"}, "face": "CoSi₂(111)", "about": "Part of a network of reactions for the thermal atomic layer deposition of CoSi2 on itself. The slab was cut from the crystal at rev-vdW-DF2's lattice (a = 5.349 Å), and is 10.7 Å thick, with its lowest 50% of atoms held and Si outermost. In rev-vdW-DF2 it had the lowest surface energy of 18 endings of 9 low-index faces that aren't polar, each in its smallest cell, at chemical potentials midway between those of the film's equilibria with its two neighbouring solids. In rev-vdW-DF2's tests of this slab with Cl, CO and an adatom, a finer k-mesh than the energies' moved an energy of adsorption by up to 0.02 eV (1.6%), a wider cell (where the site was the same) by 0.01 eV (1.2%), and more held layers by 0.09 eV (7.5%), where the percentages are of those energies' mean size.", "method": "Plane-wave PAW DFT in our DFT code. rev-vdW-DF2 made the structures and vibrations, from starts that learned potentials proposed, and r²SCAN+rVV10, optB88-vdW and RPBE are single points on those structures. optB88-vdW is close kin to rev-vdW-DF2, so their agreement shows little, and RPBE has no dispersion, so it binds large fragments too weakly. A star marks what is adsorbed. Each fragment is alone in its cell on a clean face, where a film that grows is crowded and rough. Energies are electronic, with no zero-point energy unless they say so. The slab is Co48Si96, with its lowest 72 atoms held, in a cell of 1.49 nm² by 30 Å, with a dipole correction. Its k-mesh is 2×2 shifted for structures and 3×3 shifted for energies, which are extrapolated from a Gaussian smearing of 0.2 eV. Each energy had a search for lower electronic states. rev-vdW-DF2's also tested for a magnet, and the other methods have spin only where it found one. Wavenumbers are with the slab held still, so by the reduced mass the stretch of a bond to one of its atoms is too low, by up to about half where that atom is much the lighter. Reactants and products are each at their lowest found, and apart, from runs that aren't among those timed here. For a metal complex that any cycle doses, a whole silane, H2, O2, O3 and N2O, that is only among the forms in which it lands from the gas. Free molecules and solids were relaxed in rev-vdW-DF2 too, in cells and meshes of their own, and each method has one cutoff for them and the slab. Atoms count as bonded within 1.22 times the sum of their covalent radii plus 0.1 Å, and hollows of different stacking aren't told apart.", "search": "The learned potential PET-MAD began 32 scans, and refined the lowest, which it also tried at 24 other places. Another learned potential climbed from 32 copies of the lowest tops. DFT tried 2 of the lowest paths, and a lower one may exist. Moves between sites and conformers are taken to be faster than the step. One calculator jumped between all these structures, which is the likely cause of any warning on its trajectory's energy.", "known_errors": ["Against 15 barriers of small molecules on Ru, Rh, Ir and NiAl, derived from measurements (three are those of functionals that match molecular beams, one of them RPBE), the mean absolute error was 0.41 eV (46% of the mean size) in rev-vdW-DF2, 0.50 (55%) in r²SCAN+rVV10, 0.35 (39%) in optB88-vdW and 0.16 (18%) in RPBE. On average rev-vdW-DF2 put the 7 from the gas 0.56 eV (77%) too low, the 5 splittings on the surface 0.29 eV (31%) too low and the 3 recombinations 0.28 eV (22%) too high. In rev-vdW-DF2, 29 differences between them of over 0.2 eV (0.87 on average) were 58% off, and 86% had the right sign. So rev-vdW-DF2 missed our pass mark (0.2 eV and 25%, with differences under 50% off and 85% right in sign). RPBE met it. Trends between faces are barely tested. No measured case had a halogen, a precursor or a large ligand, or was on Mo or a silicide.", "In all 26 whole reactions that were checked against tabulated enthalpies (of metal halides, carbonyls and RuO₄), all four methods put the way from the gaseous precursor to the film too far uphill, by a mean 1.6 to 1.9 eV a molecule (47% to 57% of the mean size). Their spread doesn't show this error, and how it's shared among the steps is unknown.", "A random 162 steps were searched again on PET-MAD alone, about three times as hard and from another seed. In rev-vdW-DF2 its top was over 0.1 eV lower (about 14% of a typical barrier) in 24, and that much higher in 11. Only 10 of the lower ones were converged saddles that lead to the products, and those were at most 0.5 eV lower.", "As a test of the program alone, VASP made r²SCAN+rVV10 single points on the same structures for 1099 steps of smaller fragments without spin. Its barriers differed from our DFT code's by a mean 0.004 eV (0.6% of their mean size), and by at most 0.03."], "outcome": "The top is a saddle that was converged on DFT's forces, with a negative curvature along its mode. DFT relaxations from its two sides gave the structures before and after it. Those could stop at 0.05 eV/Å, so either may be a shelf and no true minimum. The saddle's mode hardly changes the reacting Co–C distance, so it's mainly another motion, such as a turn, a slide or an approach to the slab.", "top_above_the_reactants_eV": {"rev-vdW-DF2": 2.12, "r²SCAN+rVV10": 2.06, "optB88-vdW": 2.04, "RPBE": 2.23, "range": "0.19 eV, 9% of their mean size (0.08 eV without RPBE)"}, "top_above_the_free_molecule_eV": {"rev-vdW-DF2": 0.28, "r²SCAN+rVV10": 0.1, "optB88-vdW": 0.09, "RPBE": 1.66, "range": "1.57 eV, 295% of their mean size (0.19 eV without RPBE)", "signs": "agree"}, "reaction_energy_eV": {"rev-vdW-DF2": -1.38, "r²SCAN+rVV10": -1.6, "optB88-vdW": -1.11, "RPBE": -0.64, "range": "0.96 eV, 81% of their mean size (0.49 eV without RPBE)", "signs": "agree"}, "rates": {"about": "By transition-state theory, at kT/h over the highest in free energy of the top and the two sides, with no tunnelling, diffusion or count of equivalent paths. Where two fragments meet, a constant is per site, and is to be multiplied by both coverages. The adsorbate's atoms vibrate harmonically on a rigid slab, with imaginary modes and those under 50 cm⁻¹ raised to that, which understates the entropy of what is loosely bound.", "°C": [200, 300, 400], "forward": {"rev-vdW-DF2_zero_point_change_to_the_top_eV": -0.14, "rev-vdW-DF2_prefactor_over_the_top_at_300_°C_per_s": "2.4e+13", "log10_rate_constant_per_s": {"rev-vdW-DF2": [-7.8, -4.0, -1.4], "r²SCAN+rVV10": [-7.1, -3.5, -0.9], "optB88-vdW": [-6.9, -3.3, -0.7], "RPBE": [-8.9, -4.9, -2.1], "range": [2.0, 1.6, 1.4], "range_without_RPBE": [0.9, 0.7, 0.7]}}, "backward": {"rev-vdW-DF2_zero_point_change_to_the_top_eV": -0.07, "rev-vdW-DF2_prefactor_over_the_top_at_300_°C_per_s": "7.5e+13", "log10_rate_constant_per_s": {"rev-vdW-DF2": [-22.7, -16.3, -11.7], "r²SCAN+rVV10": [-24.4, -17.7, -13.0], "optB88-vdW": [-19.0, -13.2, -9.1], "RPBE": [-16.0, -10.7, -7.0], "range": [8.4, 7.0, 6.0], "range_without_RPBE": [5.4, 4.5, 3.9]}}, "from_the_gas": {"about": "Of an ideal gas that is trapped at every collision, and then either leaves or takes this step, on 15 sites a nm².", "collisions_per_site_and_s_at_10_Pa": [5200.0, 4700.0, 4300.0], "log10_chance_per_collision": {"rev-vdW-DF2": [-8.8, -8.2, -7.7], "r²SCAN+rVV10": [-6.9, -6.6, -6.4], "optB88-vdW": [-6.8, -6.5, -6.3], "RPBE": [-23.5, -20.3, -18.0], "range": [16.7, 13.8, 11.7], "range_without_RPBE": [2.0, 1.7, 1.4]}}}, "in_rev-vdW-DF2": {"apart": {"Co(EtCp)2*": "no bond to the slab", "Co(EtCp)*": "Co to 3 Co and 4 Si", "(EtCp)*": "C to 1 Si; C to 1 Co and 1 Si (×2)"}, "along_the_path": {"before": {"eV_against_the_top_on_the_structures_mesh": -1.92, "parting_Co1–C28_Å": 2.04, "bonded": "no bond to the slab"}, "top": {"eV_against_the_top_on_the_structures_mesh": 0.0, "parting_Co1–C28_Å": 2.08, "bonded": "C to 1 Si"}, "after": {"eV_against_the_top_on_the_structures_mesh": -3.13, "parting_Co1–C28_Å": 4.54, "bonded": "Co to 2 Co and 4 Si; C to 1 Si"}}, "at_the_top": {"bonds_to_the_slab_Å": {"C30–Si(s)": [2.01]}, "own_bonds_Å": {"C2–C6": 1.53, "Co1–C9": 2.08, "C6–C9": 1.5, "Co1–C10": 2.09, "C9–C10": 1.44, "Co1–C12": 2.05, "C10–C12": 1.42, "Co1–C14": 2.03, "C12–C14": 1.44, "Co1–C16": 2.06, "C9–C16": 1.44, "C14–C16": 1.43, "C18–C22": 1.53, "C22–C25": 1.5, "C25–C26": 1.43, "Co1–C28": 2.08, "C26–C28": 1.4, "Co1–C30": 2.1, "C28–C30": 1.5, "Co1–H31": 1.76, "C30–H31": 1.17, "C25–C32": 1.38, "C30–C32": 1.47}, "bader_charge_e": -0.17, "bader_charges_e": {"Co1": 0.64, "C2": 0.03, "C6": 0.06, "C9": -0.09, "C10": -0.11, "C12": -0.11, "C14": -0.11, "C16": -0.11, "C18": 0.03, "C22": 0.06, "C25": -0.01, "C26": -0.03, "C28": -0.17, "C30": -0.58, "C32": -0.05}, "work_function_eV": {"clean": 5.15, "with_it": 4.12}, "moment_of_the_cell_μB": 1.19, "largest_move_of_a_slab_atom_Å": 0.08, "wavenumbers_cm-1": "112i 27 35 40 47 55 67 70 74 91 105 144 159 187 198 212 245 257 283 316 360 376 406 418 445 536 544 569 611 628 638 708 738 756 767 781 789 797 807 832 852 862 864 881 901 930 964 992 1013 1020 1033 1036 1037 1048 1048 1066 1083 1177 1190 1205 1219 1243 1246 1273 1289 1303 1322 1338 1344 1361 1364 1372 1394 1412 1419 1435 1444 1446 1450 1453 1525 2327 2897 2907 2932 2937 2937 2940 2997 3000 3011 3015 3042 3098 3116 3119 3126 3135 3143", "structure_Å": "Co1 0.00 0.00 3.30; C2 -2.44 -2.74 3.63; H3 -2.66 -1.94 2.91; H4 -3.02 -3.63 3.32; H5 -2.81 -2.42 4.62; C6 -0.95 -3.06 3.66; H7 -0.77 -3.90 4.36; H8 -0.62 -3.42 2.67; C9 -0.06 -1.93 4.07; C10 1.25 -1.66 3.53; H11 1.71 -2.22 2.72; C12 1.78 -0.51 4.18; H13 2.73 -0.03 3.96; C14 0.81 -0.08 5.16; H15 0.90 0.79 5.80; C16 -0.31 -0.96 5.10; H17 -1.22 -0.88 5.70; C18 -5.03 2.27 4.01; H19 -5.35 2.12 2.97; H20 -4.95 1.28 4.48; H21 -5.82 2.83 4.53; C22 -3.70 3.02 4.07; H23 -3.82 4.02 3.61; H24 -3.42 3.21 5.12; C25 -2.57 2.33 3.38; C26 -1.21 2.78 3.38; H27 -0.86 3.70 3.84; C28 -0.40 1.92 2.62; H29 0.57 2.22 2.20; C30 -1.32 0.94 1.97; H31 -1.00 -0.18 1.86; C32 -2.63 1.19 2.60; H33 -3.50 0.56 2.43; Si(s) -1.38 1.23 -0.01"}}, "notes": ["Co(EtCp)2* is taken as it lands from the gas, with no full bond from its Co to the slab. A form with one may be much lower, and may be the one in which it lands on another face.", "Whatever has over nine atoms other than H is in a wider cell than the rest. Each energy is taken against its own cell's clean slab."], "run_times": ["a search for a fragment's poses with the learned potential PET-MAD (177 atoms): 1,733 s on 16 vCPUs (AMD EPYC).", "a search for a step's saddles with the learned potential PET-MAD (177 atoms): 5,337 s on 16 vCPUs (AMD EPYC).", "rev-vdW-DF2 search for a saddle and its ends in our DFT code, with the learned potential PET-MAD choosing the steps, 2 runs (177 atoms): 4,535 to 5,192 s each on 16 vCPUs (AMD EPYC, Intel Xeon).", "rev-vdW-DF2 relaxation of a slab in our DFT code (144 atoms): 66 s on 16 vCPUs (AMD EPYC).", "rev-vdW-DF2 single point on a slab in our DFT code, with a search for lower electronic states, 2 runs (144 atoms): 41 to 635 s each on 16 vCPUs (AMD EPYC).", "r²SCAN+rVV10 single point on a slab in our DFT code, with a search for lower electronic states (144 atoms): 256 s on 16 vCPUs (AMD EPYC).", "optB88-vdW single point on a slab in our DFT code, with a search for lower electronic states (144 atoms): 76 s on 16 vCPUs (AMD EPYC).", "RPBE single point on a slab in our DFT code, with a search for lower electronic states (144 atoms): 65 s on 16 vCPUs (AMD EPYC).", "searches for saddles and their ends with a learned potential, and not DFT (177 atoms): 36 s on one shared H100.", "rev-vdW-DF2 single point on a slab in our DFT code, with a search for lower electronic states (177 atoms): 471 s on 32 vCPUs (Intel Xeon).", "r²SCAN+rVV10 single point on a slab in our DFT code, with a search for lower electronic states (177 atoms): 913 s on 32 vCPUs (Intel Xeon).", "optB88-vdW single point on a slab in our DFT code, with a search for lower electronic states (177 atoms): 757 s on 32 vCPUs (Intel Xeon).", "RPBE single point on a slab in our DFT code, with a search for lower electronic states (177 atoms): 1,258 s on 32 vCPUs (Intel Xeon).", "rev-vdW-DF2 force constants of an adsorbate by finite differences in our DFT code, 6 runs (177 atoms): 1,455 to 4,636 s each on 16 vCPUs (AMD EPYC, Intel Xeon)."]}